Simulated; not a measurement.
{"formula": "Na3BeAlSi2O8", "space_group": "P2_12_12", "property": "dielectric response", "method": {"name": "r²SCAN perturbation theory, at 0 K", "program": "dft", "known_error": "In our tests against measurements, in r²SCAN, electronic permittivities of main-group and closed-shell compounds were typically 4% too high (65 crystals), and static ones under 20 were 4% off (85, mostly measured at room temperature)."}, "notes": ["The indices and the reflectance, at normal incidence, hold well below the gap and above the vibrations, and the polarisability is by Clausius and Mossotti's relation. A single permittivity is a mean over directions, and the single index and the reflectance follow from the mean electronic permittivity. The principal indices are listed lowest first, and the birefringence is their spread.", "Tensors have x along a and y in the plane of a and b, and a Born tensor is that of the atom at its site's listed position, with a row for each direction of the field. An element's sites are numbered in the structure's order.", "The listed frequencies are harmonic, at Γ and transverse, with each degenerate set given once. Stability away from Γ wasn't calculated.", "The static permittivity is for a cell that keeps its shape, so it leaves out any part from a piezoelectric strain.", "The remaining notes are on the crystal's structure and ground state.", "The gap in r²SCAN is typically 20 to 30% too narrow, by our tests."], "structure": {"cell": {"a": 6.843, "b": 7.173, "c": 7.282}, "sites": [["Na", "2a", 0, 0, 0.0332], ["Na", "4c", 0.2488, 0.213, 0.6765], ["Be", "2a", 0, 0, 0.4319], ["Al", "2b", 0, 0.5, 0.9648], ["Si", "4c", 0.2359, 0.8025, 0.7402], ["O", "4c", 0.0438, 0.6975, 0.8291], ["O", "4c", 0.0822, 0.1638, 0.2928], ["O", "4c", 0.174, 0.914, 0.5573], ["O", "4c", 0.2036, 0.4607, 0.1048]], "relaxed_in": "r²SCAN", "starting_structure": "a calculated one from the Materials Project"}, "values": {"static_permittivity": 5.71, "electronic_permittivity": 2.39, "ionic_permittivity": 3.32, "refractive_index": 1.55, "principal_refractive_indices": [1.544, 1.547, 1.549], "birefringence": 0.005, "reflectance_below_the_gap": 0.046, "electronic_polarisability_Å3_per_formula_unit": 13.5, "static_permittivity_tensor": [[5.7, 0, 0], [0, 5.98, 0], [0, 0, 5.45]], "electronic_permittivity_tensor": [[2.38, 0, 0], [0, 2.39, 0], [0, 0, 2.4]], "born_charges_e": [{"site": "Na1", "mean": 1.02, "tensor": [[1.0, -0.01, 0], [-0.02, 1.04, 0], [0, 0, 1.03]]}, {"site": "Na2", "mean": 1.06, "tensor": [[1.09, 0.05, 0], [0.04, 1.05, -0.03], [0, -0.05, 1.05]]}, {"site": "Be", "mean": 1.97, "tensor": [[1.87, 0.17, 0], [-0.07, 1.96, 0], [0, 0, 2.08]]}, {"site": "Al", "mean": 2.62, "tensor": [[2.56, 0.3, 0], [-0.17, 2.69, 0], [0, 0, 2.62]]}, {"site": "Si", "mean": 2.96, "tensor": [[2.96, -0.04, 0.19], [-0.02, 2.95, -0.11], [-0.13, 0.03, 2.98]]}, {"site": "O1", "mean": -1.72, "tensor": [[-1.8, -0.45, 0.37], [-0.4, -1.8, 0.49], [0.39, 0.45, -1.55]]}, {"site": "O2", "mean": -1.71, "tensor": [[-1.77, -0.56, 0.2], [-0.51, -1.83, 0.33], [0.27, 0.39, -1.53]]}, {"site": "O3", "mean": -1.7, "tensor": [[-1.56, 0.31, -0.48], [0.34, -1.54, 0.45], [-0.43, 0.46, -1.99]]}, {"site": "O4", "mean": -1.71, "tensor": [[-1.63, 0.23, -0.47], [0.29, -1.67, 0.49], [-0.38, 0.47, -1.82]]}], "infrared_active_frequencies_cm-1": [99, 99, 110, 116, 118, 139, 145, 152, 169, 174, 181, 186, 191, 203, 205, 214, 225, 238, 242, 257, 266, 274, 288, 295, 299, 306, 320, 332, 349, 351, 357, 375, 379, 393, 409, 418, 441, 441, 454, 487, 510, 525, 550, 571, 598, 617, 643, 677, 694, 727, 730, 731, 748, 756, 904, 908, 945, 947, 949, 964, 978, 992, 995, 998, 999, 1098], "permittivity_that_each_adds": [0.23, 0.07, 0.07, 0.05, 0.05, 0.0, 0.11, 0.0, 0.06, 0.21, 0.17, 0.22, 0.02, 0.01, 0.0, 0.02, 0.01, 0.1, 0.08, 0.04, 0.02, 0.1, 0.04, 0.0, 0.04, 0.04, 0.01, 0.02, 0.01, 0.01, 0.02, 0.01, 0.01, 0.0, 0.04, 0.01, 0.01, 0.0, 0.02, 0.19, 0.19, 0.12, 0.05, 0.0, 0.06, 0.06, 0.02, 0.0, 0.0, 0.02, 0.0, 0.06, 0.07, 0.02, 0.09, 0.1, 0.0, 0.16, 0.02, 0.06, 0.03, 0.0, 0.05, 0.0, 0.01, 0.01], "other_optical_frequencies_cm-1": [114, 137, 172, 208, 222, 243, 270, 299, 320, 350, 393, 412, 467, 472, 609, 682, 744, 901, 955, 993, 1051], "highest_polar_longitudinal_frequency_cm-1": 1121}, "ground_state": {"method": "r²SCAN", "program": "dft", "energy_above_hull_meV_per_atom": 0, "magnetic_order": "none"}, "notes_on_the_results": {"notes": ["Of the 3.32 that the ions add to the mean permittivity, 0.23 comes from the vibration at 99 cm⁻¹ (kinetic energy 53% O and 35% Na). The polar vibrations' mean frequency, weighted by what each adds and taken over inverse squares, is 201 cm⁻¹.", "The lowest optical vibration's kinetic energy is 53% O and 35% Na, and the highest one's 64% O and 35% Si."]}, "run_times": {"this_property": ["r²SCAN DFPT Γ-point phonons, permittivity and Born charges with their ground state (30 atoms, 36 k-points, further k-points of its own for the field's response): 85 s on 16 vCPUs (AMD EPYC)."]}}